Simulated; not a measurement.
{"formula": "CaAuCd", "space_group": "Pnma", "property": "Bader charges", "method": {"name": "r²SCAN, with Bader's analysis of the density", "program": "our DFT code", "known_error": "In our tests on over 100 crystals, our DFT code's and VASP's mean charges of an element differed by 0.01 e in the median, and by about 0.3 e at most, in perchlorates, where our DFT code's match a calculation with all the electrons."}, "notes": ["A Bader charge is not an oxidation state: in a salt it's usually smaller, and in an alloy it also counts how the atoms share the space.", "Our own script averages the atoms' charges, and gives any maximum of the density on a bond between two like atoms of a non-metal or metalloid to those atoms.", "Electrons between the atoms, as in an electride, count as an atom's unless the density has a maximum there.", "The values leave out spin–orbit coupling."], "values": {"mean_charges_e": {"Ca": 1.41, "Au": -1.36, "Cd": -0.05}, "mean_basin_volumes_Å3": {"Ca": 14.5, "Au": 32.1, "Cd": 24.0}}, "structure": {"cell": {"a": 7.369, "b": 4.352, "c": 8.802}, "sites": [["Ca", "4c", 0.0424, 0.25, 0.1809], ["Au", "4c", 0.251, 0.25, 0.8704], ["Cd", "4c", 0.1412, 0.25, 0.5599]], "relaxed_in": "r²SCAN", "starting_structure": "a calculated one from the Materials Project"}, "ground_state": {"method": "r²SCAN", "program": "our DFT code", "energy_above_hull_meV_per_atom": 0, "magnetic_order": "none"}, "run_times": {"this_property": ["Our DFT code, r²SCAN single point with Bader charges (12 atoms, 320 k-points): 17 s on 16 vCPUs (AMD EPYC)."]}}